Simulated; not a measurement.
{"series": "on Ge(111), with one H on each top Ge atom: M(NMe₂)₄ binds at Ge–H and loses NMe₂ as HNMe₂", "what_changes": "the central atom M", "about": "These values are gathered from the members' own records, and the series may have further members that aren't given here. A pair of members is compared in the methods that have both. The methods disagree on it if two put it in opposite orders, each by more than any stated margin, and it's otherwise too close to tell if one is within that margin. Signs are counted likewise. A percentage is null where the mean size is within the margin. Agreement between methods doesn't show that they're right.", "quantities": [{"quantity": "the reaction energy, in eV", "methods_and_checks": ["Plane-wave PAW DFT on slabs in the DFT code, with no zero-point terms. A learned potential proposed the structures, r²SCAN+rVV10 converged them, and any other method is a single point on those. This sort of step hasn't been checked against measurements. Where 17 of our saddles' energies from the gas were set against experiments, mostly for small molecules on silicon and metals, r²SCAN+rVV10 was off by 0.38 eV on average (70% of their mean size), and too low in 16. On the same structures the error was 0.30 eV (55%) in rev-vdW-DF2, 0.28 eV (51%) in RPBE. RPBE has no dispersion term, so can put a state that dispersion binds, as it does a large adsorbed molecule, far too high. The methods' agreement is therefore also counted without it."], "members": [{"member": "Hf", "r²SCAN+rVV10": -0.42, "HSE06-D3(BJ)": -0.72, "rev-vdW-DF2": -0.42, "RPBE": 0.43, "ωB97M-V": -0.5}, {"member": "Ti", "r²SCAN+rVV10": -0.33, "HSE06-D3(BJ)": -0.61, "rev-vdW-DF2": -0.34, "RPBE": 0.47, "ωB97M-V": -0.39}], "agreement": {"margin": 0.03, "all methods but RPBE": {"on_each_member's_sign": {"agree": 2, "disagree": 0}, "on_each_pair's_order": {"agree": 1, "disagree": 0}}, "all methods": {"on_each_member's_sign": {"agree": 0, "disagree": 2}, "on_each_pair's_order": {"agree": 1, "disagree": 0}}, "HSE06-D3(BJ) against r²SCAN+rVV10": {"on_each_member's_sign": {"agree": 2, "disagree": 0}, "on_each_pair's_order": {"agree": 1, "disagree": 0}, "mean_difference": -0.29, "mean_absolute_difference_as_percent_of_the_mean_size": 77.3, "mean_absolute_difference_in_changes_between_members_as_percent_of_their_mean_size": 22.2}, "rev-vdW-DF2 against r²SCAN+rVV10": {"on_each_member's_sign": {"agree": 2, "disagree": 0}, "on_each_pair's_order": {"agree": 1, "disagree": 0}, "mean_difference": -0.005, "mean_absolute_difference_as_percent_of_the_mean_size": 1.3, "mean_absolute_difference_in_changes_between_members_as_percent_of_their_mean_size": 11.1}, "ωB97M-V against r²SCAN+rVV10": {"on_each_member's_sign": {"agree": 2, "disagree": 0}, "on_each_pair's_order": {"agree": 1, "disagree": 0}, "mean_difference": -0.07, "mean_absolute_difference_as_percent_of_the_mean_size": 18.7, "mean_absolute_difference_in_changes_between_members_as_percent_of_their_mean_size": 22.2}, "RPBE against r²SCAN+rVV10": {"on_each_member's_sign": {"agree": 0, "disagree": 2}, "on_each_pair's_order": {"agree": 1, "disagree": 0}, "mean_difference": 0.825, "mean_absolute_difference_as_percent_of_the_mean_size": 220.0, "mean_absolute_difference_in_changes_between_members_as_percent_of_their_mean_size": 55.6}}}]}